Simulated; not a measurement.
{"formula": "BaDy2CuO5", "space_group": "Pnma", "property": "relaxed structure and ground state", "method": {"name": "r²SCAN+rVV10", "program": "our DFT code", "in_general": "The crystal is relaxed with density functional theory in our DFT code, a plane-wave PAW code, using r²SCAN+rVV10, with spin. That is r²SCAN, a meta-GGA functional, with the nonlocal rVV10 term for dispersion forces. DFT starts from a learned potential's guess (PET-MAD or PET-OMat) where that lies near the starting structure, and from the starting structure too where the guess goes far. A few collinear magnetic orders are tried wherever a moment survives, and the relaxation keeps the starting symmetry unless such an order lowers it. All this is at 0 K, for perfectly ordered crystals, without zero-point energy, spin–orbit coupling or a Hubbard U.", "caveats": ["Holding 4f in the core leaves false steps in formation energy. Beyond La's own error against measurement, our sesquioxides in plain r²SCAN are bound too weakly by 0.4 eV for each Pr, 0.25 for Nd and 0.1 for Sm, and too strongly by up to 0.1 for Tb to Er and 0.2 for Tm.", "The steps are smaller in alloys. The energy above competing phases mostly cancels these steps. A frozen 4f shell overstates the lanthanides' contraction. In our r²SCAN tests against measured cells, insulators' volumes were typically 2% too large with Pr or Nd and 1 to 2% too small with Dy to Tm, against 0.5% too large with Y, La or Lu.", "Our PAW files hold the 4f electrons of Dy in the core, as those of a trivalent ion, so its 4f moments and levels are left out unless a method treats that shell by name."]}, "notes": ["Dy is calculated as trivalent, with its 4f electrons held in the core, so their moment and levels are left out. Its PAW file is pslibrary's, regenerated by Quantum ESPRESSO 7.5's atomic code with an added f projector that was set by agreement with VASP.", "Holding 4f in the core leaves false steps in formation energy. Beyond La's own error against measurement, our sesquioxides in plain r²SCAN are bound too weakly by 0.4 eV for each Pr, 0.25 for Nd and 0.1 for Sm, and too strongly by up to 0.1 for Tb to Er and 0.2 for Tm. Gd's and Lu's, with 4f in the valence, are 0.15 and 0.2 too weak on that scale. The steps are smaller in alloys. The energy above competing phases mostly cancels these steps. A frozen 4f shell overstates the lanthanides' contraction. In our r²SCAN tests against measured cells, insulators' volumes were typically 2% too large with Pr or Nd and 1 to 2% too small with Dy to Tm, against 0.5% too large with Y, La or Lu."], "values": {"volume_Å3_per_atom": 13.45, "density_g_per_cm3": 8.31, "band_gap_eV": 1.59, "least_direct_gap_eV": 1.59, "magnetic_order_without_4f_moments": "antiferromagnetic", "net_spin_moment_without_4f_moments_μB_per_formula_unit": 0.0, "largest_atomic_spin_moment_without_4f_moments_μB": 0.63}, "structure": {"cell": {"a": 12.107, "b": 5.637, "c": 7.097}, "sites": [["Ba", "4c", 0.095, 0.25, 0.0694], ["Dy", "4c", 0.2116, 0.25, 0.6157], ["Dy", "4c", 0.4255, 0.25, 0.8974], ["Cu", "4c", 0.3394, 0.25, 0.2849], ["O", "4c", 0.3995, 0.25, 0.5806], ["O", "8d", 0.0669, 0.5071, 0.6662], ["O", "8d", 0.2274, 0.0047, 0.3556]], "relaxed_in": "r²SCAN+rVV10", "starting_structure": "a measured one from the Crystallography Open Database", "before_relaxation": {"space_group": "Pnma", "cell": {"a": 12.248, "b": 5.66, "c": 7.173}, "sites": [["Ba", "4c", 0.0955, 0.25, 0.0704], ["Dy", "4c", 0.2111, 0.25, 0.6158], ["Dy", "4c", 0.4259, 0.25, 0.8961], ["Cu", "4c", 0.3406, 0.25, 0.285], ["O", "4c", 0.4005, 0.25, 0.5683], ["O", "8d", 0.0643, 0.5044, 0.6628], ["O", "8d", 0.2338, 0.0038, 0.3352]]}}, "measured": ["Measured at an unlisted temperature: a = 12.248 Å, b = 5.660 Å and c = 7.173 Å (Kan et al., Journal of the European Ceramic Society 21, 2593, 2001; COD 1526528). The relaxed volume is 2.6% smaller. In the measured cell, the relaxed fractional coordinates put every atom within 0.17 Å of its measured place."], "notes_on_the_results": {"notes": ["Relaxed BaDy₂CuO₅: space group Pnma, 36 atoms in the primitive cell, 13.45 Å³ per atom, 8.31 g/cm³", "Neighbours: Ba has 11 O at 2.59 to 3.23 Å. Dy1 has 7 O at 2.29 to 2.35 Å. Dy2 has 7 O at 2.27 to 2.36 Å and 1 Cu at 2.94 Å. Cu has 5 O (2 at 1.97, 2 at 2.00 and 1 at 2.22 Å) and 2 Dy at 2.81 and 2.94 Å [CuO₅ square pyramid]. O1 has 1 Cu at 2.22 Å, 2 Dy at 2.27 and 2.29 Å and 3 Ba (1 at 2.59 and 2 at 2.82 Å). O2 and O3 have 1 Cu at 1.97 to 2.00 Å, 3 Dy at 2.29 to 2.36 Å and 2 Ba at 2.93 to 3.23 Å. The shortest Ba–Cu distance is 3.26 Å, Dy–Dy 3.27 Å, Ba–Dy 3.52 Å and Ba–Ba 3.77 Å.", "DFT ends in this structure both from the starting structure and from a learned potential's guess.", "Formation energy: −3.092 eV per atom, from bcc Ba (space group Im-3m), hcp Dy (space group P6_3/mmc; taken without spin, though weak 5d moments would lower it by about 20 meV per atom), fcc Cu (space group Fm-3m) and O₂ molecules.", "Magnetism: antiferromagnetic, with no net moment. Spins are opposed in half of the Cu–Cu pairs at 5.02 Å and in all at 5.64 Å. The spins form alternating (011) layers, 4.4 Å apart. The moments within atomic spheres, whose radii are about 0.4 of each atom's shortest bond and so grow with it, are Cu ±0.63, O2 ±0.08, O3 ±0.09 μB. Dy's 4f moment is left out, since its 4f electrons are held in the core.", "This is the lowest state found from 14 collinear starts. On the structure relaxed from parallel spins, rougher runs with fewer k-points give the states these energies in meV per Cu, by the share of Cu–Cu pairs that are opposed: this order (half at 5.02 Å, half at 5.69 Å, none at 6.07 Å and all at 7.10 Å), −10.4; half at 5.02 Å, half at 5.69 Å, none at 6.07 Å and none at 7.10 Å, −10.4; none at 5.02 Å, all at 5.69 Å, all at 6.07 Å and none at 7.10 Å, −9.2; all at 5.02 Å, none at 5.69 Å, all at 6.07 Å and none at 7.10 Å, −7.6; parallel, 0. With the full k-points, and relaxed only where that promised a gain, this state lies 10.5 meV per Cu below parallel spins. Relaxing this order promised next to no gain, so its structure is the one to which the parallel start relaxed. The list leaves out further states, from −6.3 up.", "Band gap (r²SCAN+rVV10): 1.59 eV, direct. That is in the zone of the magnetic cell, which is twice as large as the crystal's primitive cell and folds its bands."]}, "run_times": {"this_calculation": ["The learned potential PET-OMat, first guess at the structure, which DFT may not use (36 atoms): 8 s on 4 vCPUs (Intel Xeon).", "Our DFT code, r²SCAN+rVV10 single point, 22 runs (spin-polarised): from 9 s (36 atoms, 18 k-points, light settings) to 1.8 min (72 atoms, 48 k-points) on 16 vCPUs, summing to 14 min.", "Our DFT code, r²SCAN+rVV10 single point (36 atoms, 18 k-points, light settings): 14 s on 4 vCPUs (AMD EPYC).", "Our DFT code, r²SCAN+rVV10 relaxation, 2 runs (36 atoms, spin-polarised): 50 s (40 k-points, 6 steps) and 50 s (24 k-points, 5 steps) on 16 vCPUs (Intel Xeon).", "Our DFT code, r²SCAN+rVV10 single point with band energies, 3 runs (72 atoms, 48 k-points, spin-polarised): from 1.7 min (bands at 32 k-points) to 4.7 min (bands at 34 k-points) on 16 vCPUs, summing to 10 min.", "Together these used 6.9 vCPU-hours."]}}